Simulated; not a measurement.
{"formula": "Ba2LaZrO6", "space_group": "C2/m", "property": "magnetic ground state among collinear orders", "method": {"name": "r²SCAN", "program": "dft", "known_error": "On oxides and halides that come out as metals without a U in our tests, it told rightly whether a magnet has a net moment or is an antiferromagnet in 25 of 44, and gave moments to 32 of 38 that have no magnetic order. Its competing phases and elements may have used any of our builds. Put on one zero, their energies agreed within 0.13 meV per atom in nine of ten, but about one magnetic run in fifty ended in another state."}, "notes": ["The moments are spins alone, and a site's is that within a sphere whose radius is about 0.4 of its atom's shortest bond.", "A label such as O1 counts that element's sites, in the structure's order.", "r²SCAN can give a metal moments that are too large, or that the real one lacks, and can choose the wrong order."], "caution": "Some of these results are doubtful; see the notes after them.", "values": {"magnetic_order": "ferromagnetic", "kind_of_order_is_decided_in_this_method": true, "net_moment_μB_per_formula_unit": 1.0, "magnetisation_T": 0.069, "site_moments_μB": {"La": 0.03, "O1": 0.18, "O2": 0.15}, "spin_polarisation_at_fermi_level_percent": -100, "whole_band_gap_of_the_insulating_spin_eV": 4.94, "list_of_orders": [{"order": "parallel spins", "energy_meV_per_magnetic_atom": 0}, {"order": "no moments", "energy_meV_per_magnetic_atom": 9.9}]}, "structure": {"cell": {"a": 10.673, "b": 6.163, "c": 6.241, "beta": 124.95}, "sites": [["Ba", "4i", 0.2476, 0, 0.7375], ["La", "2a", 0, 0, 0], ["Zr", "2d", 0, 0.5, 0.5], ["O", "4i", 0.2671, 0, 0.1851], ["O", "8j", 0.0471, 0.2619, 0.3147]], "relaxed_in": "r²SCAN", "starting_structure": "a calculated one from the Alexandria database"}, "ground_state": {"method": "r²SCAN", "program": "dft", "energy_above_hull_meV_per_atom": 127}, "notes_on_the_results": {"notes": ["By their coarse meshes of k-points, the list's energies can be several meV off.", "The polarisation is averaged over about 0.1 eV, and is negative since it favours the minority spin.", "This is the lowest state found from seven collinear starts. The list's distances and energies, per O, are from rougher runs with fewer k-points, on the structure relaxed from parallel spins. With the full k-points, and relaxed only where that promised a gain, the best other state lies 10.2 meV per O higher.", "It is a half-metal, with its gap in the majority spin. The crystal's carriers and moments are those of holes in its anions' p bands. A functional without exact exchange spreads such holes too far, and so can a hybrid on the same symmetric structure. A real crystal would probably trap them, on single anions or in bonds between two, and not be a magnetic metal."]}}